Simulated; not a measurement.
{"formula": "CuNb13O33", "space_group": "C2/m", "property": "point defect", "of": {"defect": "Nb on Cu's site"}, "method": {"name": "r²SCAN supercell at one k-point, searched from several starting structures in PBEsol, relaxed in VASP, given its energies by single points in our DFT code, corrected for its size, and set against HSE06's band edges", "program": "VASP 6.6.1 for the supercells' structures, with our DFT code for their energies, our DFT code for the band edges and the permittivity, our DFT code for the search for higher spins, and pydefect 0.10.1 for the correction", "known_error": "This sort of defect wasn't checked systematically, but donors' levels deeper than 0.1 eV were 0.4 eV from measured ones on average, and anion vacancies' 0.6 eV; formation energies were 0.5 eV off for Schottky and Frenkel pairs, nearly all in halides, and a like calculation of neutral oxygen vacancies was 0.8 eV off. All those tests but the oxygen vacancies' had VASP's energies for the supercells, and not our DFT code's. For those energies the cells weren't relaxed again in our DFT code, which would usually change the energies only slightly. A capture's relaxation and emission peak are more sensitive to that."}, "notes": ["Where Nb has a partly filled d or f shell, its levels are less sure, since r²SCAN misplaces such a shell.", "The remaining notes are on the crystal's structure and ground state.", "r²SCAN binds monovalent Cu in oxides too weakly against divalent Cu and the metal, by about 0.1 eV for each Cu atom in our test against measurement. So it makes Cu₂O unstable against CuO and Cu, though the real one is stable.", "r²SCAN puts Cu's and Ag's filled d levels too high, so such a compound's gap is typically 0.8 to 1.5 eV too narrow, and can close."], "caution": "Some of these results are doubtful; see the notes after them.", "values": {"host_band_gap_eV": 1.97, "stable_charges": [4, 3, 2, 1], "further_charges_may_be_stable": true, "transition_levels": [{"charges": "+4/+3", "above_valence_band_eV": 0.97, "below_conduction_band_eV": 1.01}, {"charges": "+3/+2", "above_valence_band_eV": 1.57, "below_conduction_band_eV": 0.4}, {"charges": "+2/+1", "above_valence_band_eV": null, "below_conduction_band_eV": null}], "formation_energy_with_fermi_level_at_valence_band_top_eV": {"+4": -0.79, "+3": 0.18, "+2": 1.75, "+1": null}, "formation_energy_with_fermi_level_in_mid_gap_eV": 3.14, "growth_for_these_energies": {"favours_the_defect": "most", "chemical_potentials_from_elements_at_0_K_eV": {"Nb": -6.26, "Cu": 0.0}, "in_equilibrium_with": ["elemental Cu", "solid CuO from the Materials Project", "solid Nb₂O₅ from the Materials Project"]}, "unpaired_electrons": {"+4": 0, "+3": 1, "+2": 0}, "capture_of_a_carrier": {"charge_before": 4, "captures": "electron", "zero_phonon_line_eV": 1.01, "relaxation_energy_eV": null, "mean_phonon_energy_meV": null, "huang_rhys_factor": null, "classical_barrier_to_nonradiative_capture_eV": null, "emission_peak_if_radiative_eV": null, "emission_width_at_300_K_eV": null}}, "structure": {"cell": {"a": 22.619, "b": 3.811, "c": 15.502, "beta": 91.55}, "sites": [["Cu", "2a", 0, 0, 0], ["Nb", "2c", 0, 0, 0.5], ["Nb", "4i", 0.0694, 0, 0.7285], ["Nb", "4i", 0.088, 0, 0.1805], ["Nb", "4i", 0.1389, 0, 0.9665], ["Nb", "4i", 0.156, 0, 0.4082], ["Nb", "4i", 0.2242, 0, 0.6384], ["Nb", "4i", 0.2927, 0, 0.8726], ["O", "2d", 0, 0.5, 0.5], ["O", "4i", 0.0125, 0, 0.2116], ["O", "4i", 0.0345, 0, 0.6198], ["O", "4i", 0.0731, 0, 0.0486], ["O", "4i", 0.0825, 0, 0.4531], ["O", "4i", 0.102, 0, 0.8649], ["O", "4i", 0.129, 0, 0.2896], ["O", "4i", 0.1526, 0, 0.6931], ["O", "4i", 0.1821, 0, 0.113], ["O", "4i", 0.1959, 0, 0.5267], ["O", "4i", 0.2235, 0, 0.9307], ["O", "4i", 0.2512, 0, 0.3624], ["O", "4i", 0.2664, 0, 0.7637], ["O", "4i", 0.3201, 0, 0.5989], ["O", "4i", 0.3456, 0, 0.0028], ["O", "4i", 0.3884, 0, 0.8336], ["O", "4i", 0.4294, 0, 0.2536]], "relaxed_in": "r²SCAN", "starting_structure": "a measured one from the Crystallography Open Database"}, "ground_state": {"method": "r²SCAN", "program": "our DFT code", "energy_above_hull_meV_per_atom": 3, "magnetic_order": "none"}, "notes_on_the_results": {"notes": ["By its imaginary polar vibration the perfect crystal would distort at 0 K, and these numbers are for the undistorted form.", "Charges from +4 to +2 were calculated, in a supercell of 141 atoms whose images lie 11.4 Å apart. There, at one mean-value k-point, away from Γ, VASP relaxed eight defect structures with PBEsol, and then, with r²SCAN, the best at each charge that the defect held. A relaxation stops, often at its first step in the second functional, once it is predicted to gain under 4 meV more in the first or 8 meV in the second, and that gain is counted. One that runs out of steps may have up to 50 meV left. The size correction (after Kumagai and Oba) uses a static permittivity taken as 42 to over 200 by axis. In our DFT code's perturbation theory with r²SCAN a polar vibration is imaginary, at 131i cm⁻¹, so the crystal has no static permittivity of its own, and that vibration is taken as real and very soft.", "Aligned by the mean electrostatic potential, HSE06's valence-band top lies 0.67 eV below r²SCAN's, and its conduction-band bottom 0.26 eV above r²SCAN's, whose gap is 1.04 eV with the supercell's settings. Unless it is said below, a deep level stays put while those edges move, so its depth changes by that edge's shift.", "The formation energies and levels are from single points in our DFT code with r²SCAN, at the same k-point, on the structures that VASP relaxed: the perfect cell's and the defect's at charges of +4, +3 and +2. The elements' energies are our DFT code's too, as the chemical potentials are. The structures, the spins, the orbitals that decide which states count, the band masses and the relaxation that follows a capture are VASP's. So are r²SCAN's own gap and band edges above.", "The level (+2/+1) isn't settled: at a charge of +1, its electron might trap itself in so polar a crystal, and no distortion that would trap it was calculated. It isn't known whether the defect can turn negative.", "At a charge of +4, it has 4 O at 1.85 to 2.08 Å, where Cu had 2 O at 1.80 Å, and lies 1.3 Å off the site. At a charge of +3, with one unpaired electron and 82% of the atoms' spin on one Nb and one Cu, it has 4 O at 1.89 to 2.09 Å, where Cu had 2 O at 1.80 Å, and lies 1.1 Å off the site. At a charge of +2, it has 4 O at 1.91 to 2.10 Å, where Cu had 2 O at 1.80 Å, and lies 1.0 Å off the site, and one Cu atom has moved 1.1 Å towards the defect's site.", "These energies put the crystal 3 meV per atom above its competing phases of other formulas, which is within the functional's error, so it is taken as level with them, which narrows the chemical potentials' range or fixes them.", "Where a closed shell's last filled and first empty orbitals lay close in energy and were at least partly localised, our DFT code relaxed it in r²SCAN both without spin and as a triplet. For the charge of +4, where they lay 0.74 eV apart, the triplet lies 0.88 eV higher than the closed shell. No state with opposed spins and no net moment was sought.", "At a charge of +4 the defect can capture an electron from the conduction-band bottom, which frees 1.01 eV. The energy that the atoms then give to phonons is uncertain, since before they move the captured carrier may lie partly in a band, so it isn't given, and nor is what follows from it. Any error in HSE06's gap passes into these energies. Transitions within Nb's own d or f shells weren't calculated.", "These further numbers aren't settled. With a calculated band mass of 0.83 free-electron masses, a hydrogen-like model would bind the electron at a charge of +1 by under 0.01 eV.", "Whether a charge more negative than +1 is stable isn't known, since that turns on an energy that this method can't give.", "These numbers aren't settled, and are only for information. With the Fermi level at the valence-band top, the formation energy came out at 3.72 eV or less at a charge of +1 and 5.69 eV or less at 0. A bound isn't a run's energy, but that of the next charge with a weakly bound carrier added.", "O₂ is taken as no richer than at 1000 K and 1 bar, and all else is at 0 K. With the Fermi level less than 0.20 eV above the valence-band top its energy is below zero, so it would form until it had pushed the Fermi level back.", "Each charge's spin was chosen at a k-point that splits degenerate levels, and in PBEsol unless another came close there or a triplet was run as above, so a higher one may be the true one. Only the nearest neighbours are listed, so longer bonds may be left out."]}, "run_times": {"this_property": ["Our DFT code, r²SCAN single point (47 atoms, 20 k-points): 11 s on 16 vCPUs (AMD EPYC).", "Our DFT code, HSE06 single point with band energies (47 atoms, 20 k-points, bands at 3 k-points): 8.5 min on 32 vCPUs (Intel Xeon).", "Our DFT code, r²SCAN single point with band energies (47 atoms, 40 k-points, bands at 4 k-points): 11 s on 16 vCPUs (AMD EPYC).", "Our DFT code, r²SCAN DFPT Γ-point phonons, permittivity and Born charges with their ground state (47 atoms, 40 k-points, further k-points of its own for the field's response): 9.4 min on 16 vCPUs (AMD EPYC).", "pydefect, finite-size charge corrections, 14 runs: 2 to 5 s each on 4 vCPUs (AMD EPYC), summing to 56 s.", "Our DFT code, r²SCAN relaxation of a supercell's atoms, to compare its spins (141 atoms, 1 k-point, 4 steps): 12 min on 4 vCPUs (Intel Xeon).", "Our DFT code, r²SCAN relaxation of a supercell's atoms, to compare its spins (141 atoms, 1 k-point, spin-polarised, 5 steps): 8.8 min on 16 vCPUs (Intel Xeon).", "Our DFT code, r²SCAN single point, 4 runs (141 atoms, 1 k-point): from 2.0 min to 7.2 min (spin-polarised, charged cell) on 4 vCPUs (Intel Xeon), summing to 16 min.", "Its runs, timed or not, include those on the perfect crystal, and any on an element, but not those behind its hull of competing phases."]}}